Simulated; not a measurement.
{"formula": "Ba3Au2P4", "space_group": "C2/m", "property": "orbital make-up of the electronic states", "method": {"name": "r²SCAN+rVV10, with Löwdin's projections of the states", "program": "our DFT code", "known_error": "In our tests on 61 crystals, our DFT code and VASP agreed within 0.05 eV on a centre and 1 point on a share nine times in ten, but another choice of orbitals often changes a share by 10 to 60% of itself, and typically moves a centre by 0.1 eV, or by 0.3 for an early metal's d and 0.7 for a metal's p."}, "notes": ["Our DFT code projects the states on free atoms' orbitals, made orthogonal by Löwdin's method, and our own script averages over energy, so counts and shares are approximate.", "A shell's centre is the mean energy of the middle 80% of its filled states, over all its element's atoms, and its marks are the means around their 10% and 90% points. Its count includes its share of the bonds, so a formally empty shell has one too.", "Energies are from the Fermi level, and states are counted down to −12 eV, or −17 for Ba 5p and P 3p. A shell may have gaps between its marks, so its centre is a mean and needn't be a level. Weight in a distant band can pull a mark far out, and the centre too.", "Densities of states are of both spins, and are converged to about 5%, except beside narrow peaks and in dips. Those at the Fermi level are averaged over about 0.1 eV, so beside a steep edge they take in its tail.", "The rest of the states lies in shells that aren't named, such as most elements' outer s, or in no orbital, as between the atoms. Most metals' empty p shells aren't projected on, so their neighbours' counts and shares take in part of that weight.", "The empty d shell of Ba is projected on for the shares, and not for the counts.", "The d shell of Ba is wide enough to take in part of the neighbours' states, so its weight at the Fermi level can be too high.", "These states are calculated without spin–orbit coupling, which would split Au 5d and Ba 5p."], "structure": {"cell": {"a": 11.79, "b": 4.41, "c": 8.556, "beta": 93.83}, "sites": [["Ba", "2a", 0, 0, 0], ["Ba", "4i", 0.3349, 0, 0.3281], ["Au", "4i", 0.3891, 0, 0.7242], ["P", "4i", 0.0597, 0, 0.3999], ["P", "4i", 0.2759, 0, 0.9558]], "relaxed_in": "r²SCAN+rVV10", "starting_structure": "a calculated one from the Alexandria database"}, "values": {"filled_shells": {"Ba 5p": {"electrons_per_atom": 6.0, "centre_eV": -14.05, "lower_mark_eV": -14.6, "upper_mark_eV": -12.8}, "Au 5d": {"electrons_per_atom": 9.6, "centre_eV": -5.63, "lower_mark_eV": -6.6, "upper_mark_eV": -4.0}, "P 3p": {"electrons_per_atom": 4.1, "centre_eV": -3.89, "lower_mark_eV": -8.3, "upper_mark_eV": -1.4}}, "states_at_the_fermi_level_per_eV_per_atom": 0.36, "mean_states_per_eV_per_atom_in_ranges_from_the_fermi_level": {"−1.5 to 0 eV": 0.25, "−0.3 to 0 eV": 0.29, "0 to 0.3 eV": 0.43, "0 to 1.5 eV": 0.52}, "shares_at_the_fermi_level_percent": {"Ba 5d": 57, "P 3p": 20, "Au 5d": 3, "the rest": 20}, "states_at_the_fermi_level_per_eV_per_atom_of_its_element": {"Ba 5d": 0.62, "Au 5d": 0.055, "P 3p": 0.17}}, "ground_state": {"method": "r²SCAN+rVV10", "program": "our DFT code", "energy_above_hull_meV_per_atom": 88, "magnetic_order": "none"}, "notes_on_the_results": {"notes": ["Within 1.5 eV of the Fermi level the density of states, per eV and atom and averaged over about 0.1 eV, is highest (0.80) at −1.45 eV. It stays above half of that from −2.28 to −1.27 eV, which reaches beyond those 1.5 eV. Within 1.5 eV of the Fermi level it is lowest (0.052) at −0.45 eV."]}, "run_times": {"this_property": ["Our DFT code, r²SCAN+rVV10 single point with density of states, 2 runs (9 atoms, 324 k-points, 2,048-point k-mesh for the density of states): 42 to 58 s each on 16 vCPUs.", "Of these, the runs added for the analysis of the shells (methods run: r²SCAN+rVV10) used 11 vCPU-minutes.", "Of these, the runs added for the analysis of the Fermi level (methods run: r²SCAN+rVV10) used 15 vCPU-minutes.", "A calculation may also rest on runs that weren't added for it."]}}